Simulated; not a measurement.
{"formula": "Co14NiIr", "space_group": "P4/mmm", "property": "magnetic ground state among collinear orders", "method": {"name": "r²SCAN", "program": "dft", "known_error": "On metals of V to Ni other than oxides and halides in our tests, it told rightly whether a magnet has a net moment or is an antiferromagnet in 82 of 96, made strong magnets' net moments 14% too large on average, and gave moments to 13 of 22 that have no magnetic order. Its competing phases and elements may have used any of our builds. Put on one zero, their energies agreed within 0.13 meV per atom in nine of ten, but about one magnetic run in fifty ended in another state."}, "notes": ["The moments are spins alone, and a site's is that within a sphere whose radius is about 0.4 of its atom's shortest bond.", "A label such as Co1 counts that element's sites, in the structure's order.", "The values with spin–orbit coupling rest on a further run, with no atom moved and the spins started along c. All the others leave it out.", "Moments that are too large can reverse the polarisation's sign, as they do in iron.", "r²SCAN puts the magnetic metals Cr, Fe and Co too low in energy beside many of their compounds, so one that has been made can seem unstable, most of all where that element is among its competing phases.", "In our tests r²SCAN made most magnetic metals' net moments too large, a few by over half. A weak moment can be several times too large, and even a large one may not be real.", "The magnetic orders were compared without spin–orbit coupling, which is strong on Ir, and can change which is lowest."], "caution": "Some of these results are doubtful; see the notes after them.", "structure": {"cell": {"a": 5.011, "c": 7.089}, "sites": [["Co", "1a", 0, 0, 0], ["Co", "1c", 0.5, 0.5, 0], ["Co", "2e", 0, 0.5, 0.5], ["Co", "2f", 0, 0.5, 0], ["Co", "8r", 0.2464, 0.2464, 0.2447], ["Ni", "1b", 0, 0, 0.5], ["Ir", "1d", 0.5, 0.5, 0.5]], "relaxed_in": "r²SCAN", "starting_structure": "a calculated one from the Alexandria database"}, "values": {"magnetic_order": "ferromagnetic", "kind_of_order_is_decided_in_this_method": true, "net_moment_μB_per_formula_unit": 27.73, "magnetisation_T": 1.82, "site_moments_μB": {"Co1": 1.92, "Co2": 1.94, "Co3": 2.02, "Co4": 1.98, "Co5": 2.0, "Ni": 0.76, "Ir": 0.72}, "spin_polarisation_at_fermi_level_percent": -61, "with_spin_orbit": {"sizes_of_spin_moments_μB": {"Co": 1.97, "Ni": 0.77, "Ir": 0.71}, "net_spin_moment_μB_per_formula_unit": 27.46}, "without_it_on_the_same_k_points": {"sizes_of_spin_moments_μB": {"Co": {"from": 1.91, "to": 2.01}, "Ni": 0.77, "Ir": 0.73}, "net_spin_moment_μB_per_formula_unit": 27.53}, "list_of_orders": [{"order": "parallel spins", "energy_meV_per_magnetic_atom": 0}, {"order": "spins opposed in none of the Co1–Co5 pairs at 2.46 Å, all of the Co4–Co5 pairs at 2.48 Å and none of the Co2–Co5 pairs at 2.50 Å", "energy_meV_per_magnetic_atom": 133}, {"order": "spins opposed in half of the Co1–Co5 pairs at 2.46 Å, half of the Co4–Co5 pairs at 2.48 Å and half of the Co2–Co5 pairs at 2.50 Å (0.4 μB on Ni and 0.2 μB on Ir)", "energy_meV_per_magnetic_atom": 203}, {"order": "spins opposed in all of the Co1–Co5 pairs at 2.46 Å, all of the Co4–Co5 pairs at 2.48 Å and all of the Co2–Co5 pairs at 2.50 Å", "energy_meV_per_magnetic_atom": 243}]}, "ground_state": {"method": "r²SCAN", "program": "dft", "energy_above_hull_meV_per_atom": 16}, "notes_on_the_results": {"notes": ["By their coarse meshes of k-points, the list's energies can be several meV off.", "The polarisation is averaged over about 0.1 eV, and is negative since it favours the minority spin.", "This is the lowest state found from 37 collinear starts. The list's distances and energies, per Co or Ni atom, are from rougher runs with fewer k-points, on the structure relaxed from parallel spins. The list leaves out further states, from +207 up."]}}